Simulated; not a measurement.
{"formula": "TiPd3", "space_group": "P6_3/mmc", "property": "Bader charges", "method": {"name": "r²SCAN, with Bader's analysis of the density", "program": "our DFT code", "known_error": "In our tests on over 100 crystals, our DFT code's and VASP's mean charges of an element differed by 0.01 e in the median, and by about 0.3 e at most, in perchlorates, where our DFT code's match a calculation with all the electrons."}, "notes": ["A Bader charge is not an oxidation state: in a salt it's usually smaller, and in an alloy it also counts how the atoms share the space.", "Our own script averages the atoms' charges, and gives any maximum of the density on a bond between two like atoms of a non-metal or metalloid to those atoms.", "Electrons between the atoms, as in an electride, count as an atom's unless the density has a maximum there.", "The remaining notes are on the crystal's structure and ground state.", "A crystal with this formula and space group has been made, but this one began from another, predicted structure, and needn't have the same arrangement of atoms."], "values": {"mean_charges_e": {"Ti": 1.59, "Pd": -0.53}, "mean_basin_volumes_Å3": {"Ti": 9.6, "Pd": 16.5}}, "structure": {"cell": {"a": 5.52, "c": 4.477}, "sites": [["Ti", "2c", "1/3", "2/3", 0.25], ["Pd", "6h", 0.8326, 0.6652, 0.25]], "relaxed_in": "r²SCAN", "starting_structure": "a calculated one from the Alexandria database"}, "ground_state": {"method": "r²SCAN", "program": "our DFT code", "energy_above_hull_meV_per_atom": 14, "magnetic_order": "none"}, "notes_on_the_results": {"notes": ["The remaining notes are on the crystal's structure and ground state.", "The crystal lies 14 meV per atom above another structure of this formula, one from the Materials Project in space group P6_3/mmc too but with its atoms arranged differently."]}, "run_times": {"this_property": ["Our DFT code, r²SCAN single point with Bader charges (8 atoms, 891 k-points): 21 s on 4 vCPUs (AMD EPYC)."]}}